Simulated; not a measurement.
{"formula": "Ba2N2Se", "space_group": "C2/c", "property": "refractive index and optical absorption", "method": {"name": "r²SCAN+rVV10 by independent particles, moved to HSE06's gap, without excitons, local fields, phonons or spin–orbit coupling", "program": "dft", "known_error": "We have no test on magnets, and in our tests on 54 other crystals with direct gaps over 1.2 eV, it missed the refractive index measured below the gap by 3% on average."}, "notes": ["The onsets share the error of HSE06's gap. We have no test on such magnets, and in our tests on 44 magnetic insulators of 3d metals HSE06 missed the measured gap by 0.7 eV on average.", "The remaining notes are on the crystal's structure and ground state.", "r²SCAN+rVV10 can choose the wrong magnetic order, or give one to a crystal that really has none."], "caution": "Some of these results are doubtful; see the notes after them.", "structure": {"cell": {"a": 15.102, "b": 4.491, "c": 7.69, "beta": 102.4}, "sites": [["Ba", "8f", 0.1334, 0.2144, 0.138], ["N", "8f", 0.2287, 0.3523, 0.5253], ["Se", "4e", 0, 0.7186, 0.25]], "relaxed_in": "r²SCAN+rVV10", "starting_structure": "a calculated one from the Alexandria database"}, "values": {"refractive_index_at_long_wavelengths": 2.53, "electronic_permittivity": 6.5, "refractive_index_at_589_nm": 2.99, "refractive_index_at_589_nm_by_polarisation": {"at 4° from b": 3.72, "at 12° from a": 2.59, "at 23° from c": 2.67}, "birefringence_at_long_wavelengths": 0.675, "birefringence_at_589_nm": 1.122, "abbe_number": null, "onset_of_direct_absorption_at_1_per_μm_eV": 1.48, "onset_above_band_gap_eV": 0.16, "onset_of_direct_absorption_at_10_per_μm_eV": 1.76, "direct_absorption_at_589_nm_per_μm": 35, "efficiency_of_an_ideal_solar_cell_0.5_μm_thick_by_direct_absorption_percent": 27.6}, "ground_state": {"method": "r²SCAN+rVV10", "program": "dft", "energy_above_hull_meV_per_atom": 45, "magnetic_order": "antiferromagnetic"}, "notes_on_the_results": {"notes": ["Every transition is moved up by 0.76 eV, which makes the least direct gap 1.48 eV, as in HSE06. The band gap in HSE06 is 1.33 eV, and without phonons nothing is absorbed between the two.", "The transition across r²SCAN+rVV10's least direct gap is weak: its Kane energy 2|p|²/m is 0.08 eV, as a mean over polarisations. No transition at that point up to 3.0 eV higher has a mean Kane energy of 1 eV.", "Some polarisation reaches 1 per μm at 1.48 eV, and at 1.80 eV all of them do, a spread of 0.32 eV. The first polarisation lies at 28° from c and the last perpendicular to the bc plane, 85° apart.", "Up to 8 eV, the mean ε₂, smoothed by 0.1 eV, has peaks of 10 at 2.1 eV, 5.8 at 3.6 eV and 5.4 at 7.5 eV.", "Light of 589 nm lies above the direct gap, so the index there is the real part of a complex one, which we haven't tested and which can change fast with the wavelength. The mean index doesn't rise from 656 nm to 486, where it is 3.25 and 1.77, so it has no Abbe number.", "The mean indices, the absorption, its onsets and the efficiency are from n and k averaged over the three principal polarisations, whose permittivities are the eigenvalues of the complex tensor. The electronic permittivity is the mean of those eigenvalues in the static limit, and so needn't be the mean index squared. At 589 nm the three polarisations have indices of 2.58, 2.67 and 3.73, and coefficients 4πk/λ of 14, 19 and 73 per μm. The onsets that are given for single polarisations are for linear ones, which needn't be these. Where the polarisations differ much, a real film or powder can be far from their mean, depending on its grains' size and orientation.", "Sunlight (AM1.5G) offers 35.3 mA/cm² above the band gap of 1.33 eV, of which a film 500 nm thick on a mirror, with no reflection at its front, absorbs 29.3 by direct transitions. With only the radiative loss of a perfect absorber with that gap, a film's efficiency would be 27.6%. That is as uncertain as the absorption near the edge.", "The shift exceeds the gap that it corrects, so the strength of the absorption near the edge is uncertain. Where that absorption is strong, the index is uncertain too, even at long wavelengths. In a magnet one shift for all transitions is crude, and those within an ion's own shell, which colour many such crystals, are missing. Its magnetic order, with its orbitals, has less symmetry than the given structure, and so adds to any difference between polarisations. Domains, or warmth, would average that part out. Local fields, which are strong in a molecule or a molecular ion, would lower the index most along its bonds, and can halve the birefringence.", "The remaining notes are on the crystal's structure and ground state.", "In its magnetic order, a distortion shifts atoms by up to 0.01 Å, which is averaged out in the structure that is given.", "Where a spin is spread over several atoms, as here, the gap in r²SCAN+rVV10 was typically about half of HSE06's in our tests."]}, "run_times": {"this_property": ["HSE06 single point with band energies (20 atoms, 18 k-points, bands at 9 k-points, spin-polarised): 71 s on 32 vCPUs (AMD EPYC).", "r²SCAN+rVV10 single point with independent-particle optics (20 atoms, 96 k-points, 48-point k-mesh for the optics, 225 bands, k·p interpolation between the k-points, spin-polarised): 2.6 min on 16 vCPUs (AMD EPYC).", "r²SCAN+rVV10 single point with independent-particle optics (20 atoms, 96 k-points, 1 k-point for the optics, 70 empty bands, spin-polarised): 3.5 min on 16 vCPUs (AMD EPYC).", "Together these used 2.2 vCPU-hours."]}}